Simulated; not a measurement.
{"formula": "CsRbNaF3", "space_group": "P2_1/m", "property": "band gap", "method": {"name": "HSE06, without phonons or spin–orbit coupling, but for the values that name the coupling", "program": "dft"}, "values": {"band_gap_eV": 7.57, "gap_type": "direct", "valence_top_at": "Γ", "conduction_bottom_at": "Γ", "least_direct_gap_eV": 7.57, "band_gap_with_spin_orbit_eV": 7.56}, "structure": {"cell": {"a": 6.604, "b": 3.992, "c": 9.428, "beta": 102.44}, "sites": [["Cs", "2e", 0.1538, 0.25, 0.1755], ["Rb", "2e", 0.7372, 0.25, 0.4424], ["Na", "2e", 0.3787, 0.25, 0.8645], ["F", "2e", 0.0715, 0.25, 0.6872], ["F", "2e", 0.5424, 0.25, 0.6777], ["F", "2e", 0.6876, 0.25, 0.0394]], "relaxed_in": "r²SCAN", "starting_structure": "a calculated one from the Alexandria database"}, "ground_state": {"method": "r²SCAN", "program": "dft", "energy_above_hull_meV_per_atom": 32, "band_gap_eV": 6.34, "magnetic_order": "none"}, "notes_on_the_results": {"notes": ["The gap with spin–orbit coupling is HSE06's, less the 0.01 eV that the coupling takes from the gap in r²SCAN on this structure."], "on_the_method": {"known_error": "In our tests on 19 halides to which it gave over 6 eV, HSE06 was 2 eV narrower than the measured gap on average."}}, "run_times": {"this_property": ["HSE06 single point with band energies (12 atoms, 30 k-points, bands at 7 k-points): 11 s on 16 vCPUs (Intel Xeon).", "r²SCAN+SOC single point with band energies (12 atoms, 36 k-points, with a search for the band edges over many further k-points): 10 s on 16 vCPUs (Intel Xeon).", "Together these used 5.6 vCPU-minutes.", "Of these, the runs added for a study of the band edges with spin–orbit coupling (methods run: r²SCAN+SOC) used 2.7 vCPU-minutes.", "A calculation may also rest on runs that weren't added for it."]}}